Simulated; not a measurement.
{"material": "amorphous In₆₁Si₂₅Ga₁₄ oxide", "family": "amorphous oxide semiconductors", "design": {"base": "In", "second": "Ga", "second_percent": 14, "third": "Si", "third_percent": 25, "fourth": null, "fourth_percent": 0}, "nominal_atomic_percent": {"Ga": 5.33, "In": 23.24, "O": 61.9, "Si": 9.52}, "method": "One cell of this glass, which learned potentials quenched from the melt and DFT then relaxed. One cell's values scatter about the glass's. Springs kept the hot anions from pairing. So fast a quench leaves more disorder than a real glass has, and the composition may really crystallise or unmix. VASP then calculated the cells in r²SCAN+rVV10 at one k-point, without spin. A cell counts as relaxed if no force is over 0.15 eV/Å. A learned potential proposes how the ions follow a strain or a field, and directions in which it slides are pinned. That can leave one cell's modulus a fifth too high. The moduli are Voigt's averages, an upper bound. Neighbours are counted within 1.32 times the cation's usual distance to its three nearest anions, and their means are over the cations. The mean bond length averages each kind of bond's median. The formation energy is from the elements' crystals and molecules, whose runs had their own cutoff and k-meshes, with no correction. The electrons' responses are plain r²SCAN's. ε∞ is from our DFT code, by perturbation theory on a 3×3×3 mesh, with the cells as VASP had relaxed them. The ions' part of κ is VASP's, with Born charges from a finite field at one k-point. The spectrum is VASP's, of independent electrons on a 3×3×3 mesh, with the empty bands raised by HSE06's shift. Tauc's line is fitted where α is 30,000 to 200,000 per cm, and no gap is given where it ends well below the cells' lowest transitions. The index is at 633 nm, from our DFT code's ε∞, with that spectrum's dispersion.", "check_against_measurements": {"summary": "Against measurements on dense films and bulk glasses of oxides and oxynitrides, this method's mean error, and its root-mean-square error in a change, were: density 1% low and 5% (45 cases); Young's modulus 18% low and 21% (29 cases); index 1% high and 3% (34 cases); dielectric constant κ 3% low and 37% (76 cases); Tauc gap 13% low and 23% (31 cases, and 1 with no value). Over amorphous materials of all sorts, they were 1% high and 2% for 50 bond lengths, and 1% high and 13% for 53 coordination numbers. No formation energy or thermal conductivity was compared. Those cases had ε∞ from VASP's finite field at one k-point, so the index and κ with our DFT code's ε∞ haven't been compared with measurements.", "properties": {"density": {"bar": "met", "least_change_taken_as_resolved": "12%"}, "Young's modulus": {"bar": "missed, with an error in a change of 21% (23% among films), against a bar of 11% and 64% for predicting no change", "least_change_taken_as_resolved": "26%"}, "refractive index": {"bar": "missed, with an error in a change of 4.1% among films, against a bar of 3.5% and 19% for predicting no change", "least_change_taken_as_resolved": "7%"}, "dielectric constant κ": {"bar": "missed, with an error in a change of 37% (45% among films), against a bar of 15% and 90% for predicting no change", "least_change_taken_as_resolved": "57%"}, "mean bond length": {"bar": "missed, with an error in a change of 2.7% among films, against a bar of 2% and 22% for predicting no change", "least_change_taken_as_resolved": "4%"}, "mean coordination number": {"bar": "missed, with an error in a change of 13% (15% among films), against a bar of 10% and 69% for predicting no change", "least_change_taken_as_resolved": "17%"}}}, "atoms_in_the_cell": {"Ga": 6, "In": 24, "O": 63, "Si": 9}, "density_g_per_cm3": 5.67, "youngs_modulus_gpa": 97.942, "mean_coordination": 4.949, "mean_bond_length_angstrom": 2.012, "formation_energy_ev_per_atom": -2.122, "static_dielectric_constant": 12.556, "refractive_index": 1.966, "bulk_modulus_gpa": 78.076, "shear_modulus_gpa": 37.935, "electronic_dielectric_constant": 3.725, "hse06_gap_between_levels_at_gamma_ev": 2.899, "failures": [], "structure_from_the_learned_potential": {"cubic_cell_side_angstrom": 10.944, "positions_angstrom": {"Ga": [[4.972, 10.677, 4.658], [1.632, 10.554, 3.956], [10.051, 5.531, 9.279], [1.755, 4.397, 7.432], [5.654, 0.914, 9.985], [6.8, 6.496, 1.643]], "In": [[4.038, 6.454, 9.408], [0.556, 1.04, 6.397], [9.73, 9.353, 7.29], [6.309, 9.727, 1.672], [1.332, 0.406, 9.623], [9.828, 5.81, 1.991], [7.11, 6.805, 7.772], [1.753, 5.866, 4.262], [0.554, 3.149, 3.956], [7.496, 8.528, 4.747], [6.457, 5.314, 4.451], [4.135, 2.756, 4.422], [9.286, 2.191, 8.73], [6.76, 2.266, 2.556], [1.634, 4.047, 10.826], [9.183, 0.411, 3.768], [4.191, 5.034, 1.778], [8.48, 0.293, 10.887], [4.317, 9.531, 8.445], [3.845, 8.046, 3.143], [7.305, 0.422, 7.188], [7.15, 3.993, 10.354], [8.883, 8.076, 10.44], [9.822, 5.913, 5.813]], "O": [[5.223, 1.197, 3.506], [5.566, 0.264, 8.235], [9.674, 9.588, 0.703], [2.7, 8.134, 9.342], [10.202, 2.08, 2.683], [7.959, 2.061, 4.385], [8.806, 0.087, 8.649], [8.266, 8.426, 8.525], [6.606, 10.436, 10.734], [4.542, 2.697, 8.046], [2.249, 2.692, 6.871], [0.112, 10.246, 2.941], [1.379, 7.763, 7.192], [3.501, 5.108, 7.764], [2.469, 3.915, 4.255], [3.238, 0.595, 1.569], [0.857, 5.3, 6.152], [10.043, 1.68, 0.039], [4.03, 10.681, 10.227], [1.24, 9.901, 5.722], [8.742, 9.296, 3.188], [5.996, 5.292, 0.487], [5.768, 9.154, 3.57], [5.374, 6.534, 2.891], [10.86, 4.033, 1.106], [2.437, 7.698, 4.812], [5.027, 2.16, 0.349], [4.164, 1.176, 5.869], [7.258, 1.982, 9.844], [2.992, 3.274, 1.687], [5.178, 4.144, 5.882], [9.105, 6.097, 0.001], [8.26, 3.325, 1.354], [7.991, 2.406, 7.005], [9.321, 7.961, 5.73], [3.345, 10.009, 3.861], [0.43, 9.612, 8.637], [7.228, 8.041, 0.852], [2.732, 6.348, 2.518], [10.729, 5.174, 3.794], [6.613, 10.286, 5.617], [4.129, 9.01, 1.267], [7.983, 6.041, 2.968], [7.753, 0.508, 2.037], [0.774, 4.571, 9.001], [1.679, 9.992, 0.2], [5.447, 7.726, 8.742], [9.552, 0.046, 5.895], [6.033, 4.903, 8.424], [2.373, 2.105, 10.486], [0.06, 7.216, 9.509], [3.731, 9.09, 6.541], [1.384, 1.32, 4.503], [6.6, 6.932, 5.749], [3.246, 5.293, 10.818], [8.251, 4.507, 5.338], [9.071, 3.975, 9.606], [2.776, 0.418, 8.007], [10.234, 2.799, 5.661], [9.041, 5.873, 7.752], [5.541, 3.874, 3.149], [0.238, 1.576, 8.329], [10.721, 7.644, 2.218]], "Si": [[1.169, 8.141, 8.786], [2.25, 8.653, 6.115], [4.883, 4.202, 7.482], [3.492, 1.663, 7.281], [8.606, 2.944, 5.59], [3.46, 2.003, 0.798], [10.102, 9.097, 2.241], [9.804, 2.755, 1.244], [3.219, 10.184, 0.614]]}}, "structure_relaxed_by_dft": {"cubic_cell_side_angstrom": 10.911, "positions_angstrom": {"Ga": [[4.992, 10.627, 4.656], [1.659, 10.538, 3.909], [10.025, 5.515, 9.235], [1.774, 4.384, 7.39], [5.612, 0.948, 9.958], [6.753, 6.496, 1.657]], "In": [[4.057, 6.419, 9.42], [0.616, 1.047, 6.365], [9.728, 9.331, 7.232], [6.256, 9.729, 1.644], [1.29, 0.421, 9.614], [9.756, 5.785, 1.98], [7.088, 6.798, 7.742], [1.707, 5.883, 4.223], [0.584, 3.143, 3.91], [7.497, 8.452, 4.678], [6.417, 5.274, 4.458], [4.085, 2.718, 4.419], [9.27, 2.193, 8.672], [6.701, 2.253, 2.512], [1.611, 4.029, 10.79], [9.156, 0.407, 3.748], [4.148, 4.999, 1.802], [8.442, 0.302, 10.83], [4.304, 9.494, 8.456], [3.844, 8.013, 3.149], [7.268, 0.41, 7.175], [7.163, 4.035, 10.325], [8.837, 8.057, 10.394], [9.784, 5.884, 5.78]], "O": [[5.185, 1.169, 3.472], [5.507, 0.289, 8.197], [9.644, 9.573, 0.67], [2.699, 8.085, 9.332], [10.188, 2.056, 2.668], [7.919, 2.046, 4.349], [8.785, 0.102, 8.617], [8.252, 8.416, 8.463], [6.565, 10.402, 10.658], [4.539, 2.688, 8.086], [2.3, 2.677, 6.831], [0.142, 10.215, 2.905], [1.36, 7.756, 7.18], [3.514, 5.106, 7.748], [2.478, 3.958, 4.264], [3.14, 0.564, 1.598], [0.85, 5.298, 6.13], [10.031, 1.674, 0.026], [3.992, 10.669, 10.218], [1.249, 9.89, 5.694], [8.743, 9.274, 3.163], [5.959, 5.285, 0.497], [5.772, 9.103, 3.543], [5.332, 6.494, 2.916], [10.824, 4.034, 1.112], [2.433, 7.678, 4.804], [4.995, 2.125, 0.441], [4.213, 1.153, 5.875], [7.212, 2.01, 9.828], [2.927, 3.241, 1.736], [5.184, 4.092, 5.888], [9.009, 6.066, 10.901], [8.243, 3.336, 1.36], [7.957, 2.395, 6.971], [9.314, 7.93, 5.685], [3.365, 9.96, 3.87], [0.426, 9.595, 8.62], [7.196, 8.042, 0.86], [2.692, 6.355, 2.476], [10.671, 5.153, 3.77], [6.64, 10.226, 5.593], [4.104, 8.973, 1.265], [7.946, 6.084, 3.007], [7.722, 0.51, 2.003], [0.788, 4.566, 8.961], [1.636, 9.922, 0.191], [5.45, 7.708, 8.753], [9.569, 0.06, 5.858], [6.035, 4.898, 8.424], [2.364, 2.094, 10.467], [0.038, 7.2, 9.494], [3.732, 9.053, 6.548], [1.48, 1.35, 4.468], [6.563, 6.91, 5.734], [3.25, 5.227, 10.792], [8.221, 4.489, 5.31], [9.079, 3.949, 9.587], [2.749, 0.408, 7.992], [10.214, 2.782, 5.619], [8.998, 5.841, 7.716], [5.496, 3.849, 3.148], [0.263, 1.614, 8.284], [10.686, 7.606, 2.16]], "Si": [[1.164, 8.122, 8.781], [2.249, 8.636, 6.104], [4.887, 4.183, 7.486], [3.528, 1.632, 7.287], [8.579, 2.923, 5.553], [3.411, 1.976, 0.846], [10.092, 9.074, 2.199], [9.779, 2.745, 1.236], [3.169, 10.131, 0.618]]}}, "run_times": ["r²SCAN response to a field in our DFT code, 4 runs (97 to 102 atoms): 26 to 33 s each on one H100."]}